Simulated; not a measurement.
{"formula": "CuNpBr6", "space_group": "C2", "property": "Mössbauer parameters", "of": {"nucleus": "237Np"}, "method": {"name": "r²SCAN+rVV10", "program": "dft", "known_error": "In our tests its isomer shifts missed 6 measured ones by 6 mm/s on average, of a range of 92."}, "notes": ["The parameters are for atoms at rest. They are calculated with harder PAW data than usual. Velocities are for the γ ray of 59.54 keV. They are calculated without the U, on the structure and in the magnetic order that r²SCAN+U+rVV10 gave. The coupling is eQVzz, for the ground level's tabulated quadrupole moment Q of +3886 mb (Stone, IAEA, INDC(NDS)-0833, 2021).", "The isomer shift is against NpAl₂, from the density at the nucleus by a straight line that is fitted to the measured shifts of 6 sites. So few sites, of which only one is in a metal, make the known error itself unsure. The one of Np(VI) was missed by 16 mm/s when it was left out of the fit. We haven't compared this nucleus's calculated couplings with measured ones.", "Spin–orbit coupling is left out, which can move the gradients at and beside Np. In our tests it moved some heavy elements' by next to nothing, and Bi's in Bi₂Se₃ by over half.", "The gradients are those of the magnetic state, whose order, uneven filling of the orbitals or slight distortion can give a site a gradient or an asymmetry that the structure's symmetry forbids.", "The remaining notes are on the crystal's structure and ground state.", "A partly filled 5f shell has several states in r²SCAN, and a calculation can end in one that is up to 0.1 eV per atom above the lowest, with another gap and another ranking of the magnetic orders.", "The ground state's moments on neptunium are the spins alone, without the orbital moments that spin–orbit coupling brings. The real moments on neptunium, and their order, may be quite different, or they may vanish.", "r²SCAN puts the filled 5f levels of neptunium too high and the empty ones too low, so the real gap may be much wider than r²SCAN's, as it was by 1.5 to 2 eV in our tests of three dioxides.", "r²SCAN+U+rVV10 can choose the wrong magnetic order, or give one to a crystal that really has none."], "caution": "The crystal's structure or ground state is in some doubt; see the notes after the results.", "values": {"sites": {"Np": {"isomer_shift_mm_per_s": -4, "quadrupole_coupling_mm_per_s": null}}}, "structure": {"cell": {"a": 6.646, "b": 11.786, "c": 6.673, "beta": 102.83}, "sites": [["Cu", "2a", 0, 0, 0], ["Np", "2b", 0, 0.1049, 0.5], ["Br", "4c", 0.2097, 0.9381, 0.7709], ["Br", "4c", 0.2268, 0.2621, 0.7362], ["Br", "4c", 0.2189, 0.5873, 0.7527]], "relaxed_in": "r²SCAN+U+rVV10 (U = 3 eV on Cu)", "starting_structure": "a calculated one, made by putting other elements into a structure from the Materials Project or the Crystallography Open Database and relaxing it with the learned potential PET-OMat"}, "ground_state": {"method": "r²SCAN+U+rVV10", "program": "dft", "energy_above_hull_meV_per_atom": 33, "magnetic_order": "ferrimagnetic"}, "notes_on_the_results": {"notes": ["At Np the calculation gives a quadrupole coupling eQVzz of −26.48 mm/s, from Vzz = −13.5 at 52° to its shortest bond (to Br) and η = 0.51, with Vzz in 10²¹ V/m².", "No quadrupole coupling is given as a value, since the f shell may be partly filled, and this calculation can't be relied on for which of its orbitals are filled.", "No hyperfine field is given, since at Np it usually comes mostly from the 5f electrons' orbital moment, which needs spin–orbit coupling.", "The remaining notes are on the crystal's structure and ground state.", "The crystal's relaxation moved far from the starting structure.", "The electrons with a U may settle in several states, and this is the lowest that a search found in this cell."]}, "run_times": {"this_property": ["r²SCAN+rVV10 single point (8 atoms, 36 k-points, spin-polarised): 4.6 min on 4 vCPUs (Intel Xeon).", "r²SCAN+rVV10 single point (8 atoms, 360 k-points, spin-polarised): 1.8 min on 16 vCPUs (AMD EPYC).", "r²SCAN+rVV10 single point with electric field gradients (8 atoms, 360 k-points, spin-polarised, 800 eV cutoff): 4.2 min on 16 vCPUs (AMD EPYC).", "Together these used 1.9 vCPU-hours."]}}